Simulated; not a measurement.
{"formula": "Hf2V3Ni", "space_group": "R-3m", "property": "Bader charges", "method": {"name": "r²SCAN, with Bader's analysis of the density", "program": "our DFT code", "known_error": "In our tests on over 100 crystals, our DFT code's and VASP's mean charges of an element differed by 0.01 e in the median, and by about 0.3 e at most, in perchlorates, where our DFT code's match a calculation with all the electrons."}, "notes": ["A Bader charge is not an oxidation state: in a salt it's usually smaller, and in an alloy it also counts how the atoms share the space.", "Our own script averages the atoms' charges, and gives any maximum of the density on a bond between two like atoms of a non-metal or metalloid to those atoms.", "Electrons between the atoms, as in an electride, count as an atom's unless the density has a maximum there.", "The values leave out spin–orbit coupling."], "values": {"mean_charges_e": {"Hf": 1.12, "V": -0.2, "Ni": -1.65}, "mean_basin_volumes_Å3": {"Hf": 15.5, "V": 14.7, "Ni": 17.9}}, "structure": {"cell": {"a": 5.02, "c": 12.794}, "sites": [["Hf", "6c", 0, 0, 0.3738], ["V", "9d", 0.5, 0, 0.5], ["Ni", "3a", 0, 0, 0]], "relaxed_in": "r²SCAN", "starting_structure": "a calculated one from the Alexandria database"}, "ground_state": {"method": "r²SCAN", "program": "our DFT code", "energy_above_hull_meV_per_atom": 1, "magnetic_order": "none"}, "run_times": {"this_property": ["Our DFT code, r²SCAN single point with Bader charges (6 atoms, 1,024 k-points): 25 s on 4 vCPUs (AMD EPYC)."]}}